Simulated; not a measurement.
{"formula": "C10H12N2O5", "space_group": "P2_1", "property": "refractive index and optical absorption", "method": {"name": "r²SCAN+rVV10 by independent particles, moved to HSE06's gap, without excitons, local fields, phonons or spin–orbit coupling", "program": "dft", "known_error": "In our tests on three crystals of molecules or rare-gas atoms the refractive index was 6 to 9% too high, partly because their relaxed cells are denser than the measured ones."}, "notes": ["Local fields, which are strong in a molecule or a molecular ion, would lower the index most along its bonds, and can halve the birefringence, though they hardly changed a carbonate's.", "The onsets rest on HSE06's gap, which is too narrow in such crystals, and leave out excitons, which lower a real edge and so take back much of that error, or reverse it. In our two tests, that gap lay 0.3 and 0.4 eV above the measured edge of absorption.", "Coordinates of k are in the reciprocal axes of the conventional cell.", "The remaining notes are on the crystal's structure and ground state.", "In a crystal of molecules, the gap in r²SCAN+rVV10 was typically 35 to 45% narrower than by G₀W₀ in our tests."], "structure": {"cell": {"a": 8.416, "b": 7.417, "c": 8.69, "beta": 115}, "sites": [["C", "2a", 0.0499, 0, 0.2478], ["C", "2a", 0.0727, 0.2459, 0.4801], ["C", "2a", 0.089, 0.7195, 0.6702], ["C", "2a", 0.1948, 0.5908, 0.2627], ["C", "2a", 0.2148, 0.1433, 0.5075], ["C", "2a", 0.2322, 0.7812, 0.2281], ["C", "2a", 0.3303, 0.8076, 0.1149], ["C", "2a", 0.3386, 0.897, 0.3869], ["C", "2a", 0.3323, 0.1501, 0.0854], ["C", "2a", 0.4303, 0.9832, 0.1797], ["H", "2a", 0.0794, 0.3478, 0.5713], ["H", "2a", 0.122, 0.5926, 0.3412], ["H", "2a", 0.1171, 0.5211, 0.1438], ["H", "2a", 0.2051, 0.1648, 0.0899], ["H", "2a", 0.2366, 0.8166, -0.0179], ["H", "2a", 0.3162, 0.5167, 0.3306], ["H", "2a", 0.3389, 0.1518, 0.619], ["H", "2a", 0.3084, 0.134, 0.9519], ["H", "2a", 0.3967, 0.8242, 0.5073], ["H", "2a", 0.3982, 0.5518, 0.1094], ["H", "2a", 0.443, 0.4773, 0.8275], ["H", "2a", 0.4473, 0.7905, 0.8155], ["O", "2a", 0.0618, 0.8739, 0.1446], ["O", "2a", 0.2229, 0.809, 0.6967], ["O", "2a", 0.4276, 0.3095, 0.1554], ["O", "2a", 0.454, 0.6703, 0.1403], ["O", "2a", 0.4707, 0.9866, 0.3596], ["N", "2a", 0.0932, 0.5893, 0.7869], ["N", "2a", 0.2025, 0.0188, 0.3878]], "relaxed_in": "r²SCAN+rVV10", "starting_structure": "a measured one from the Crystallography Open Database"}, "values": {"refractive_index_at_long_wavelengths": 1.68, "electronic_permittivity": 2.81, "refractive_index_at_589_nm": 1.7, "refractive_index_at_589_nm_by_polarisation": {"at 6° from c": 1.63, "along b": 1.69, "nearly perpendicular to the bc plane": 1.78}, "birefringence_at_long_wavelengths": 0.131, "birefringence_at_589_nm": 0.148, "abbe_number": 37, "onset_of_direct_absorption_at_1_per_μm_eV": 5.18, "onset_above_band_gap_eV": 0.06, "onset_of_direct_absorption_at_10_per_μm_eV": 5.26, "direct_absorption_at_589_nm_per_μm": 0, "efficiency_of_an_ideal_solar_cell_0.5_μm_thick_by_direct_absorption_percent": 0.0}, "ground_state": {"method": "r²SCAN+rVV10", "program": "dft", "energy_above_hull_meV_per_atom": 240, "magnetic_order": "none"}, "notes_on_the_results": {"notes": ["Every transition is moved up by 1.01 eV, which makes the least direct gap 5.18 eV, as in HSE06. The band gap in HSE06 is 5.12 eV, and without phonons nothing is absorbed between the two.", "The transition across r²SCAN+rVV10's least direct gap, at a point near k = (0.18, 0, 0.08), is weak: its Kane energy 2|p|²/m is 0.40 eV, as a mean over polarisations. The first transition at that point whose mean Kane energy is 1 eV or more lies 1.70 eV higher. But absorption is strong just above that gap, so the transition across the least direct gap doesn't describe the edge.", "Some polarisation reaches 1 per μm at 5.18 eV, and at 5.33 eV all of them do, a spread of 0.16 eV. The first polarisation lies nearly perpendicular to the bc plane and the last at 11° from c, 84° apart.", "Up to 12 eV, the mean ε₂, smoothed by 0.1 eV, has peaks of 3.8 at 5.5 eV, 1.6 at 6.1 eV, 2.4 at 7.1 eV and 1.0 at 8.3 eV."]}, "run_times": {"this_property": ["HSE06 single point with band energies (58 atoms, 18 k-points, bands at 8 k-points): 64 s on 16 vCPUs (Intel Xeon).", "r²SCAN+rVV10 single point with independent-particle optics (58 atoms, 36 k-points, 18-point k-mesh for the optics, 220 bands, k·p interpolation between the k-points): 62 s on 16 vCPUs (Intel Xeon).", "r²SCAN+rVV10 single point with independent-particle optics (58 atoms, 36 k-points, 1 k-point for the optics, 84 empty bands): 53 s on 16 vCPUs (Intel Xeon).", "Together these used 48 vCPU-minutes."]}}